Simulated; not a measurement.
{"formula": "Ac2Cu2O5", "space_group": "C2/m", "property": "effective masses", "method": {"name": "r²SCAN without spin–orbit coupling or phonons, as the bare bands' conductivity masses, averaged over each edge's carriers at 300 K", "program": "The DFT code and BoltzTraP2 26.3.1", "known_error": "We have no test on magnets or on bands as narrow as its electrons', whose masses depend strongly on the functional, and whose real carriers often hop as small polarons."}, "notes": ["A carrier's mass is the harmonic mean over directions.", "The distance to the next band is the least at one k-point, among the states within 0.1 eV of the edge.", "The masses are averaged over magnetic domains.", "The moments are held in their order, which a real crystal may have lost at 300 K. Another order, even of nearly the same energy, can halve or double a heavy mass.", "The remaining notes are on the crystal's structure and ground state.", "r²SCAN can choose the wrong magnetic order, or give one to a crystal that really has none."], "caution": "Some of these results are doubtful; see the notes after them.", "structure": {"cell": {"a": 13.386, "b": 4.141, "c": 5.209, "beta": 107.35}, "sites": [["Cu", "4i", 0.091, 0, 0.7821], ["Ac", "4i", 0.3798, 0, 0.6892], ["O", "2a", 0, 0, 0], ["O", "4i", 0.1814, 0, 0.5727], ["O", "4i", 0.4158, 0, 0.2187]], "relaxed_in": "r²SCAN", "starting_structure": "a calculated one from the Alexandria database"}, "values": {"electron_mass_mₑ": 6.1, "electron_masses_by_direction_mₑ": {"along b": 2.9, "at 13° from c": 8.8, "at 13° from the normal to the bc plane": 39}, "electron_density_of_states_mass_mₑ": 12, "effective_density_of_conduction_states_at_300_K_per_cm3": 1.1e+21, "distance_to_the_next_conduction_band_of_its_spin_eV": 0.39, "hole_mass_mₑ": 1.1, "hole_masses_by_direction_mₑ": {"along b": 0.39, "at 15° from a": 13, "at 15° from the normal to the ab plane": 42}, "hole_density_of_states_mass_mₑ": 7.1, "effective_density_of_valence_states_at_300_K_per_cm3": 4.7e+20, "distance_to_the_next_valence_band_of_its_spin_eV": 0.0}, "ground_state": {"method": "r²SCAN", "program": "dft", "energy_above_hull_meV_per_atom": 32, "magnetic_order": "antiferromagnetic"}, "notes_on_the_results": {"notes": ["The gap of these bands, 0.93 eV, is well under HSE06's, 2.81, but HSE06 can overstate the gaps of such compounds, so either may be the nearer.", "The magnetic cell is twice as large as the crystal's primitive cell. That folds the bands, so the next band can be the same one, brought from another wavevector.", "The interpolation failed our checks on a uniform k-mesh of 240 points, so these masses are from one of 576, with any finer points near the band edges.", "The remaining notes are on the crystal's structure and ground state.", "Without a U, the gap in r²SCAN of a compound with moments on an open d shell can be several times too narrow."]}, "run_times": {"this_property": ["r²SCAN single point with band energies, 14 runs (18 atoms, 140 k-points, spin-polarised): from 35 s (bands at 2 k-points) to 3.1 min (bands at 398 k-points) on 16 vCPUs, summing to 26 min.", "BoltzTraP2, band interpolation and Boltzmann transport (18 atoms, 8 bands, 652 irreducible k-points): 10 s on 4 vCPUs (AMD EPYC).", "BoltzTraP2, band interpolation and Boltzmann transport (18 atoms, 8 bands, 1,822 irreducible k-points): 32 s on 32 vCPUs (Intel Xeon).", "Together these used 7.2 vCPU-hours."]}}